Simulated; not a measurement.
{"formula": "ScAsS3", "space_group": "Pnma", "property": "point defect", "of": {"defect": "interstitial As"}, "method": {"name": "r²SCAN+rVV10 supercell at one k-point, searched from several starting structures in PBEsol, corrected for its size, and set against HSE06's band edges", "program": "VASP 6.6.1, with our DFT code for the band edges and the permittivity, and pydefect 0.10.1 for the correction"}, "notes": ["Charges from +3 to +1 were calculated, in a supercell of 60 atoms whose images lie 9.5 Å apart. There, at one mean-value k-point, away from Γ, VASP relaxed twelve defect structures with PBEsol, and then, with r²SCAN+rVV10, the best at each charge that the defect held. A relaxation stops, often at its first step in the second functional, once it is predicted to gain under 4 meV more in the first or 8 meV in the second, and that gain is counted. One that runs out of steps may have up to 50 meV left. The size correction (after Kumagai and Oba) uses a static permittivity of 14 to 21 by axis.", "Only its likeliest places were calculated, so a lower one may have been missed. Only the nearest neighbours are listed, so longer bonds may be left out."], "caution": "Some of these results are doubtful; see the notes after them.", "structure": {"cell": {"a": 9.532, "b": 3.614, "c": 12.889}, "sites": [["Sc", "4c", 0.1503, 0.25, 0.0364], ["As", "4c", 0.0607, 0.25, 0.639], ["S", "4c", 0.1624, 0.25, 0.478], ["S", "4c", 0.304, 0.25, 0.2062], ["S", "4c", 0.4926, 0.25, 0.6183]], "relaxed_in": "r²SCAN+rVV10", "starting_structure": "a calculated one from the Alexandria database"}, "values": {"host_band_gap_eV": 1.59, "stable_charges": [3, 1], "further_charges_may_be_stable": true, "transition_levels": [{"charges": "+3/+1", "above_valence_band_eV": 1.2, "below_conduction_band_eV": 0.4}], "formation_energy_with_fermi_level_at_valence_band_top_eV": {"+3": -1.7, "+1": 0.69}, "formation_energy_with_fermi_level_in_mid_gap_eV": 0.69, "growth_for_these_energies": {"favours_the_defect": "most", "chemical_potentials_from_elements_at_0_K_eV": {"As": -0.12}, "in_equilibrium_with": ["the phases into which the crystal would decompose, in its place", "solid As₂S₃ from the Materials Project", "solid As₄S₄ from the Materials Project"]}, "opposite_growth": {"chemical_potentials_from_elements_at_0_K_eV": {"As": -0.43}, "in_equilibrium_with": ["the phases into which the crystal would decompose, in its place", "elemental S", "solid As₂S₃ from the Materials Project"], "adds_to_formation_energy_eV": 0.31}}, "ground_state": {"method": "r²SCAN+rVV10", "program": "our DFT code", "energy_above_hull_meV_per_atom": 48, "magnetic_order": "none"}, "notes_on_the_results": {"notes": ["Aligned by the mean electrostatic potential, HSE06's valence-band top lies 0.30 eV below r²SCAN+rVV10's, and its conduction-band bottom 0.26 eV above r²SCAN+rVV10's, whose gap is 1.03 eV with the supercell's settings. Unless it is said below, a deep level stays put while those edges move, so its depth changes by that edge's shift.", "The level (+3/+1) is where those two charges cross, but the charge +2 may be stable between them, since the search for a trapped electron found only one that has at most a quarter of its orbital on any one atom, and whose depth this method can't give. The charge of +1 may not be stable at all, since the state at a charge of +2 may lie lower. It isn't known whether the defect can turn negative.", "At a charge of +3, it has 3 S at 2.29 to 2.36 Å, and 2 As atoms have moved 0.9 Å away from it. At a charge of +1, it has 2 S at 2.23 to 2.36 Å and 1 As at 2.62 Å, and 2 As atoms have moved 0.6 to 0.8 Å away from it.", "These energies put the crystal 48 meV per atom above its competing phases of other formulas, so it is taken as level with them, which narrows the chemical potentials' range or fixes them. From its element at 0 K, whatever else that would form, it costs 0.12 eV less.", "The search stops at a charge of +3, though the defect has more electrons to lose. So a level may be missing, and the formation energy too high where the Fermi level is low.", "These further numbers aren't settled. A state at a charge of +2 isn't counted, since a carrier might trap itself more deeply. If it is counted, then by r²SCAN+rVV10's own states, at +3, +2 and +1, the metastable (+3/+2) lies 0.25 eV below the conduction-band bottom. At a charge of +2 the search for a trapped electron found one that is bound by 0.21 eV, but only 19% of it lies on its leading atom. The distortion that traps the electron costs 0.63 eV, so that its light would peak at 0.75 eV. With a calculated band mass of 0.53 free-electron masses, a hydrogen-like model would bind the electron at a charge of 0 by roughly 0.029 eV.", "No charge more negative than +1 was calculated. The defect may rearrange again to take more carriers, so which of those are stable isn't known.", "These numbers aren't settled, and are only for information. With the Fermi level at the valence-band top, the formation energy came out at 2.25 eV or less at a charge of 0. A bound isn't a run's energy, but that of the next charge with a weakly bound carrier added.", "With the Fermi level less than 0.57 eV above the valence-band top its energy is below zero, so it would form until it had pushed the Fermi level back.", "The remaining notes are on the crystal's structure and ground state.", "At its size, the gap in r²SCAN+rVV10 is typically 20 to 40% too narrow, by our tests, and can be under half the real one."], "on_the_method": {"known_error": "This sort of defect wasn't checked systematically, but donors' levels deeper than 0.1 eV were 0.4 eV from measured ones on average, and anion vacancies' 0.6 eV; formation energies were 0.5 eV off for Schottky and Frenkel pairs, nearly all in halides, and a like calculation of neutral oxygen vacancies was 0.8 eV off."}}, "run_times": {"this_property": ["Our DFT code, r²SCAN single point, 2 runs (20 atoms): 14 s (20 k-points) and 29 s (84 k-points) on 4 vCPUs (AMD EPYC).", "Our DFT code, r²SCAN single point with band energies (20 atoms, 20 k-points, bands at 66 k-points): 11 s on 16 vCPUs (AMD EPYC).", "Our DFT code, r²SCAN single point with band energies, 5 runs (20 atoms): from 13 s (20 k-points, bands at 5 k-points) to 19 s (20 k-points, bands at 14 k-points) on 4 vCPUs (AMD EPYC), summing to 83 s.", "Our DFT code, HSE06 single point with band energies (20 atoms, 48 k-points, bands at 2 k-points): 2.0 min on 32 vCPUs (AMD EPYC).", "Our DFT code, r²SCAN DFPT Γ-point phonons, permittivity and Born charges with their ground state (20 atoms, 60 k-points, further k-points of its own for the field's response): 2.6 min on 16 vCPUs (AMD EPYC).", "pydefect, finite-size charge corrections, 19 runs: 2 to 4 s each on 4 vCPUs (Intel Xeon), summing to 45 s.", "Its runs, timed or not, include those on the perfect crystal, and any on an element, but not those behind its hull of competing phases."]}}